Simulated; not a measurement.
{"formula": "KBiCu2S3", "space_group": "P-1", "property": "band gap", "method": {"name": "HSE06, without phonons or spin–orbit coupling, but for the values that name the coupling", "program": "dft", "known_error": "In our tests on 56 compounds of Tl, Pb or Bi, HSE06 without spin–orbit coupling missed the measured gap by 0.5 eV on average, and was usually too wide."}, "notes": ["The change that spin–orbit coupling makes to the gap is from HSE06 made self-consistent with it.", "In our tests on 16 gaps under 4 eV, HSE06 with the coupling was 0.2 eV narrower than measured on average, and it can be 1 eV narrower in an ionic crystal."], "caution": "The crystal's structure or ground state is in some doubt; see the notes after the results.", "values": {"band_gap_eV": 1.44, "gap_type": "direct", "valence_top_at": "Γ", "conduction_bottom_at": "Γ", "least_direct_gap_eV": 1.44, "band_gap_with_spin_orbit_eV": 1.26, "least_direct_gap_with_spin_orbit_eV": 1.26}, "structure": {"cell": {"a": 6.469, "b": 9.231, "c": 10.506, "alpha": 89.94, "beta": 90.67, "gamma": 90.91}, "sites": [["K", "2i", 0.1971, 0.4237, 0.1351], ["K", "2i", 0.298, 0.5663, 0.6255], ["Bi", "2i", 0.0328, 0.8164, 0.3519], ["Bi", "2i", 0.4678, 0.96, 0.8476], ["Cu", "2i", 0.0081, 0.8704, 0.6731], ["Cu", "2i", 0.0773, 0.8383, 0.0418], ["Cu", "2i", 0.4226, 0.1613, 0.5338], ["Cu", "2i", 0.4769, 0.2786, 0.8649], ["S", "2i", 0.1282, 0.0687, 0.1382], ["S", "2i", 0.1344, 0.3163, 0.8423], ["S", "2i", 0.1569, 0.2967, 0.4477], ["S", "2i", 0.3394, 0.9273, 0.6158], ["S", "2i", 0.3463, 0.714, 0.9484], ["S", "2i", 0.385, 0.6874, 0.3298]], "relaxed_in": "r²SCAN", "starting_structure": "a calculated one from the Materials Project"}, "ground_state": {"method": "r²SCAN", "program": "dft", "energy_above_hull_meV_per_atom": 35, "band_gap_eV": 0.81, "band_gap_with_spin_orbit_eV": 0.65, "magnetic_order": "none"}, "notes_on_the_results": {"notes": ["The coupling changes the ground state's gap by at most a third, and on average narrows its direct gaps by under a third of the least one, so the bands are taken not to be inverted by it.", "The remaining notes are on the crystal's structure and ground state.", "The ground state's band edges weren't searched for again with spin–orbit coupling, so its gap with that may be too wide."]}, "run_times": {"this_property": ["HSE06 single point with band energies (28 atoms, 18 k-points, bands at 7 k-points): 59 s on 32 vCPUs (AMD EPYC).", "HSE06 single point with band energies (28 atoms, 8 k-points, bands at 5 k-points): 40 s on 16 vCPUs (AMD EPYC).", "HSE06+SOC single point (28 atoms, 18 k-points): 3.4 min on 32 vCPUs (AMD EPYC).", "Together these used 2.5 vCPU-hours."]}}